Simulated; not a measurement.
{"formula": "Ba3SrCu", "space_group": "P2_1/m", "property": "Bader charges", "method": {"name": "r²SCAN, with Bader's analysis of the density", "program": "our DFT code", "known_error": "In our tests on over 100 crystals, our DFT code's and VASP's mean charges of an element differed by 0.01 e in the median, and by about 0.3 e at most, in perchlorates, where our DFT code's match a calculation with all the electrons."}, "notes": ["Sites are numbered by element in the order of the structure's list, and are given only where an element's atoms differ by 0.05 e or more.", "A Bader charge is not an oxidation state: in a salt it's usually smaller, and in an alloy it also counts how the atoms share the space.", "Our own script averages the atoms' charges, and gives any maximum of the density on a bond between two like atoms of a non-metal or metalloid to those atoms.", "Electrons between the atoms, as in an electride, count as an atom's unless the density has a maximum there."], "caution": "The crystal's structure or ground state is in some doubt; see the notes after the results.", "structure": {"cell": {"a": 10.654, "b": 4.663, "c": 10.945, "beta": 112.29}, "sites": [["Ba", "2e", 0.1159, 0.25, 0.171], ["Ba", "2e", 0.164, 0.25, 0.7611], ["Ba", "2e", 0.6955, 0.25, 0.4823], ["Sr", "2e", 0.5823, 0.25, 0.8795], ["Cu", "2e", 0.0138, 0.25, 0.4567]], "relaxed_in": "r²SCAN", "starting_structure": "a calculated one from the Alexandria database"}, "values": {"mean_charges_e": {"Ba": 0.42, "Sr": -0.21, "Cu": -1.04}, "charges_of_unlike_sites_e": {"Ba1": 0.03, "Ba2": 0.52, "Ba3": 0.7}, "mean_basin_volumes_Å3": {"Ba": 51.4, "Sr": 65.4, "Cu": 32.0}}, "ground_state": {"method": "r²SCAN", "program": "our DFT code", "energy_above_hull_meV_per_atom": 66, "magnetic_order": "antiferromagnetic", "kind_of_order_is_decided_in_this_method": false}, "notes_on_the_results": {"notes": ["The remaining notes are on the crystal's structure and ground state.", "Started from a learned potential's guess instead, DFT relaxes the crystal into another form, with space group P2_1/m and 53.44 Å³ per atom, which is 15 meV per atom lower, and which the energy above the hull doesn't count.", "The magnetic order is undecided, since the lowest states are too close to rank with confidence. DFT often gives a metal weak moments that the real one lacks, so this one's may not be real."]}, "run_times": {"this_property": ["Our DFT code, r²SCAN single point with Bader charges, with its SCF unconverged (20 atoms, 140 k-points, spin-polarised): 11 min on 16 vCPUs (AMD EPYC).", "Our DFT code, r²SCAN single point with Bader charges (20 atoms, 140 k-points, spin-polarised): 42 min on 16 vCPUs (Intel Xeon).", "Together these used 14 vCPU-hours."]}}